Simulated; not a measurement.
{"subject": "InAs with Tl on 3.12% of the In sites (5.6×10²⁰ cm⁻³)", "series": ["Dopants on 3.12% of the In sites of InAs (5.6×10²⁰ cm⁻³)", "Tl on In in InAs"], "host": {"name": "InAs", "space_group": "F-43m", "conventional_vectors_ang": {"a": [6.082, 0.0, 0.0], "b": [0.0, 6.082, 0.0], "c": [0.0, 0.0, 6.082]}, "about": "Its lattice was relaxed beforehand in our DFT code, with r²SCAN+rVV10.", "conduction_edge_at": "Γ", "valence_edge_at": "Γ"}, "cell": {"about": "One neutral dopant in a periodic cell with the undoped lattice, so the dopants form an ordered array, all of them substitutional, with no pairs, clusters or compensating defects. It doesn't show whether so much can be dissolved, or how much of it would be active in a real sample. In particular, one neutral dopant can't form a negative DX centre by taking another's electron.", "formula": "In31As32Tl", "nearest_dopants_apart_ang": 12.2, "vectors_ang": [[12.165, 0.0, 0.0], [0.0, 12.165, 0.0], [0.0, 0.0, 12.165]]}, "structure": {"method": "r²SCAN in VASP 6.6.1 (our patched build), on a k-mesh of 3×3×3, through Γ, with our own optimiser. PBEsol first relaxed 6 starts with no symmetry in a cell of 64 atoms: the dopant on its site, with its neighbours moved out or in, with a bond broken in either of two ways, and shaken. r²SCAN then relaxed the lowest few there, each with the symmetry that it nearly had, and the best once more with no symmetry and a bond stretched. A form with less symmetry is taken only if it's lower by about 0.03 eV. In r²SCAN, a dopant whose valence differs from the replaced atom's began with a moment, and unless one is given lost it, or was lower without it. A hybrid's own relaxation, which wasn't run, might trap a carrier that this leaves free.", "site": "In site, beside 4 As", "point_group": "-43m", "keeps_the_site's_symmetry": true, "dopant's_move_ang": 0.0, "bonds_ang": ["As 2.682", "As 2.682", "As 2.682", "As 2.682"], "the_replaced_atom's_bonds_ang": ["As 2.634", "As 2.634", "As 2.634", "As 2.634"], "atoms_near_the_dopant_ang": ["Tl 0.000 0.000 0.000", "As 1.548 1.548 1.548", "As 1.548 -1.548 -1.548", "As -1.548 1.548 -1.548", "As -1.548 -1.548 1.548"]}, "lattice_strain": {"method": "r²SCAN in VASP 6.6.1 (our patched build): the doped cell's stress, less the undoped cell's and corrected for the plane waves' cutoff and the forces left on its atoms, over the host's stiffness. This is the strain that would free the cell, to first order, averaged over the dopant's orientations. It includes the free carriers' own effect. The bands below are at the undoped lattice, and the gap's further change is the undoped host's under this strain, in r²SCAN.", "known_error": "Against measured lattices, for 17 dopants in Si, Ge, diamond, GaAs, GaSb and two oxides, the median error in the strain over the dopants' density was 0.25 Å³, or 9%, with every sign right, which passed our check. In those oxides, Nb's in SrTiO₃ was 1% too large, and Sn's in In₂O₃ 37% too small. It has no layered host.", "mean_linear_strain_percent": 0.072, "linear_strain_over_the_dopants'_density_ang3": 1.3, "gap's_further_change_eV": -0.012}, "bands": {"method": "Each method is a self-consistent run in VASP 6.6.1 (our patched build) on the structure above, with a Gaussian smearing of 0.08 eV and no spin–orbit coupling. Our own script unfolds its orbitals by projecting them on the host's Bloch states. A doped cell's band edge is where most of the weight of the host's edge state has gone, so the dopant's own states may lie in the gap beyond it. Where the dopant splits degenerate states, an edge or valley is the mean of those that fold onto one k-point of the cell. Changes are from the same cell with no dopant, and an edge's own shift is against the mean potential at the cores of the host's atoms beyond the dopant's neighbours. A share on an atom is that of the weight within all the atoms' spheres. Carriers count as free where over half of their orbital (or 35%, if that gives a whole number of them) lies on the host's few states nearest the edge, or nearly all on its nearest dozen, and the edge itself holds some. Two filled orbitals that share one such state evenly count as one. The plane waves reach 330 eV, with the PAW files As_GW, In_d_GW and Tl_d_GW. The array folds host states near the conduction edge onto each other, and the dopant's self-consistent potential mixes them. The scattering potential is the root-mean-square matrix element between those that first become nearly level, about 1.27 eV from the edge and 0.90 Å⁻¹ apart, times the cell's volume. Where a second band is nearly level at the same wavevector, the mean includes the element with it too, which may be zero by symmetry. In the Born approximation the rate of scattering between them goes as its square. It isn't a mobility, and says nothing of scattering between other states. It's left out where the dopant mixes them strongly with further levels.", "known_error": "For 11 isovalent dopants in tetrahedral hosts and In₂O₃, HSE06's change of gap, with the lattice free, always had the measured sign, and a median error of 0.02 eV, or 18% (15 to 34% in the meta-GGAs). It missed our check on the differences between one host's dopants. In our tests on F in ZnO and Al in Si, a cutoff of 620 eV with finer grids moved the meta-GGAs' change of gap, Fermi level and mass by at most 1%. For Al in 54 atoms of Si, a finer k-mesh moved HSE06's by 3%, 1% and under 1%. The array's shape matters. For 147 dopants in two shapes of cell, scaled to one concentration, r²SCAN's change of gap differed by a median of 0.012 eV (28% of it), and for one in ten by over 0.04 eV, or more than its own size. ", "HSE06, a screened hybrid": {"k_mesh": "2×2×2, shifted off Γ", "spin": "It was run without spin.", "outcome": "It gives no free carriers.", "undoped_gap_eV": 0.381, "gap_change_eV": -0.052, "conduction_edge": {"shift_eV": -0.038, "weight_kept_percent": 99, "on_the_dopant_percent": 2.4}, "valence_edge": {"shift_eV": 0.015, "weight_kept_percent": 100, "on_the_dopant_percent": 1.0}, "gap_between_the_cell's_filled_and_empty_bands_at_the_k_points_run_eV": 0.329, "conduction_band_at_the_level_that_one_electron_for_each_dopant_would_reach": {"slope_over_the_undoped_band's": 0.99, "at_each_pair_of_k_points": [1.0, 1.0, 1.0, 0.99], "with_only_the_seven_nearest_put_down_to_the_array": 0.99, "with_the_array's_own_slowing": 0.98, "weight_kept_percent": 95, "on_the_dopant_percent": 4.5, "mostly_in_its_shell": "s", "on_the_replaced_atom_when_undoped_percent": 1.9}, "scattering_potential_for_electrons_eV_ang3": 54.0}, "r²SCAN, a meta-GGA": {"k_mesh": "6×6×6, shifted off Γ", "spin": "It was run without spin.", "outcome": "It gives no free carriers.", "gap_change_eV": -0.052, "conduction_edge": {"shift_eV": -0.039, "weight_kept_percent": 99, "on_the_dopant_percent": 2.4}, "valence_edge": {"shift_eV": 0.014, "weight_kept_percent": 100, "on_the_dopant_percent": 1.0}, "conduction_band_at_the_level_that_one_electron_for_each_dopant_would_reach": {"slope_over_the_undoped_band's": 0.99, "at_each_pair_of_k_points": [1.0, 0.99, 0.99, 0.98], "with_only_the_seven_nearest_put_down_to_the_array": 0.98, "with_the_array's_own_slowing": 0.97, "weight_kept_percent": 93, "on_the_dopant_percent": 4.5, "mostly_in_its_shell": "s", "on_the_replaced_atom_when_undoped_percent": 2.0}, "scattering_potential_for_electrons_eV_ang3": 57.0}, "TASK, a meta-GGA made for band gaps": {"k_mesh": "6×6×6, shifted off Γ", "spin": "It was run without spin.", "outcome": "It gives no free carriers.", "gap_change_eV": -0.074, "conduction_edge": {"shift_eV": -0.059, "weight_kept_percent": 98, "on_the_dopant_percent": 3.8}, "valence_edge": {"shift_eV": 0.015, "weight_kept_percent": 100, "on_the_dopant_percent": 1.0}, "conduction_band_at_the_level_that_one_electron_for_each_dopant_would_reach": {"slope_over_the_undoped_band's": 0.97, "at_each_pair_of_k_points": [0.98, 0.97, 0.98, 0.96], "with_only_the_seven_nearest_put_down_to_the_array": 0.95, "with_the_array's_own_slowing": 0.92, "weight_kept_percent": 85, "on_the_dopant_percent": 8.3, "mostly_in_its_shell": "s", "on_the_replaced_atom_when_undoped_percent": 1.8}, "scattering_potential_for_electrons_eV_ang3": 110.0}, "LAK, a meta-GGA made for gaps and bonding": {"k_mesh": "6×6×6, shifted off Γ", "spin": "It was run without spin.", "outcome": "It gives no free carriers.", "gap_change_eV": -0.067, "conduction_edge": {"shift_eV": -0.05, "weight_kept_percent": 98, "on_the_dopant_percent": 3.1}, "valence_edge": {"shift_eV": 0.017, "weight_kept_percent": 100, "on_the_dopant_percent": 1.1}, "gap_between_the_cell's_filled_and_empty_bands_at_the_k_points_run_eV": 0.52, "conduction_band_at_the_level_that_one_electron_for_each_dopant_would_reach": {"slope_over_the_undoped_band's": 0.98, "at_each_pair_of_k_points": [0.99, 0.99, 0.99, 0.97], "with_only_the_seven_nearest_put_down_to_the_array": 0.96, "with_the_array's_own_slowing": 0.94, "weight_kept_percent": 89, "on_the_dopant_percent": 6.4, "mostly_in_its_shell": "s", "on_the_replaced_atom_when_undoped_percent": 1.9}, "scattering_potential_for_electrons_eV_ang3": 83.0}}, "run_times": ["PBEsol relaxation of a doped cell in VASP, 6 runs (64 atoms): 218 to 606 s each on 8 vCPUs (AMD EPYC, Intel Xeon).", "r²SCAN relaxation of a doped cell in VASP (64 atoms): 669 s on 16 vCPUs (AMD EPYC).", "r²SCAN relaxation of a doped cell in VASP (64 atoms): 1,277 s on 32 vCPUs (AMD EPYC).", "r²SCAN stress of the doped cell in VASP (64 atoms): 1,247 s on 32 vCPUs (Intel Xeon).", "r²SCAN stress of the undoped cell in VASP (64 atoms): 1,193 s on 32 vCPUs (AMD EPYC).", "r²SCAN bands of the doped cell in VASP (64 atoms): 1,315 s on 32 vCPUs (AMD EPYC).", "r²SCAN bands of the undoped cell in VASP (64 atoms): 890 s on 32 vCPUs (AMD EPYC).", "TASK bands of the doped cell in VASP (64 atoms): 847 s on 32 vCPUs (AMD EPYC).", "TASK bands of the undoped cell in VASP (64 atoms): 1,438 s on 32 vCPUs (AMD EPYC).", "LAK bands of the doped cell in VASP (64 atoms): 1,234 s on 32 vCPUs (AMD EPYC).", "LAK bands of the undoped cell in VASP (64 atoms): 1,113 s on 32 vCPUs (AMD EPYC).", "HSE06 bands of the doped cell in VASP (64 atoms): 8,185 s on 32 vCPUs (AMD EPYC).", "HSE06 bands of the undoped cell in VASP (64 atoms): 6,549 s on 32 vCPUs (AMD EPYC)."]}